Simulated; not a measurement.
{"formula": "Sr2YPdO6", "space_group": "Fm-3m", "property": "plasma frequency and Fermi velocity", "method": {"name": "r²SCAN", "program": "The DFT code and BoltzTraP2 26.3.1", "known_error": "In our tests on 28 metals, its plasma frequencies missed the measured ones by 13% in the median and were mostly too high, most of all in the magnets Fe and FeSn, at 1.7 and 2.6 times the measured."}, "notes": ["BoltzTraP2 interpolated the bands from 72 irreducible k-points. The sums over the Fermi surface are at 300 K, without spin–orbit coupling. The plasma frequency is Drude's, unscreened. All electrons are taken to have one mean free path λ, which isn't calculated. Correlations that make electrons heavier are left out.", "These are the figures of the magnetic order that is given, and can change much with that order.", "The remaining notes are on the crystal's structure and ground state.", "Without a U, r²SCAN can turn an insulating oxide or halide with moments into a metal.", "r²SCAN can give a metal moments that are too large, or that the real one lacks, and can choose the wrong order."], "caution": "The crystal's structure or ground state is in some doubt; see the notes after the results.", "values": {"plasma_frequency_eV": 1.82, "rms_fermi_velocity_1e5_m_per_s": 2.1, "resistivity_times_mean_free_path_1e-16_ohm_m2": 32.5, "spin_polarisation_of_current_percent": -100}, "structure": {"cell": {"a": 8.211}, "sites": [["Sr", "8c", 0.25, 0.25, 0.25], ["Y", "4a", 0, 0, 0], ["Pd", "4b", 0.5, 0.5, 0.5], ["O", "24e", 0.2634, 0, 0]], "relaxed_in": "r²SCAN", "starting_structure": "a calculated one from the Alexandria database"}, "ground_state": {"method": "r²SCAN", "program": "dft", "energy_above_hull_meV_per_atom": 89, "magnetic_order": "ferromagnetic"}, "notes_on_the_results": {"notes": ["The mean plasma frequency is 0.08 eV for the majority spin and 1.82 eV for the minority spin, which add in squares. In these sums the two spins have 0.01 and 0.39 states per eV and atom, with root-mean-square velocities of 0.69 and 2.12 × 10⁵ m/s. With one relaxation time, the current's spin polarisation is 100%, in favour of the minority spin.", "The remaining notes are on the crystal's structure and ground state.", "The Pd ions lie on a symmetry axis and, by a rough count from the net moment, may have their d level partly filled. Uniform strains that split it led to no clearly lower state, but no run started from a Jahn–Teller distortion that alternates from ion to ion. So r²SCAN could have missed a gap that needs such a distortion, or an order of the orbitals or charges."]}, "run_times": {"this_property": ["r²SCAN single point with band energies (10 atoms, 9×9×9 k-mesh, bands at 29 k-points, spin-polarised): 20 s on 4 vCPUs (Intel Xeon).", "r²SCAN single point with band energies, 2 runs (10 atoms, 9×9×9 k-mesh, spin-polarised): 5 s (bands at 72 k-points) and 53 s (bands at 320 k-points) on 16 vCPUs.", "BoltzTraP2, band interpolation and Boltzmann transport, 2 runs (10 atoms, 9 bands): 5 s (29 irreducible k-points) and 6 s (72 irreducible k-points) on 4 vCPUs (AMD EPYC).", "Together these used 18 vCPU-minutes."]}}